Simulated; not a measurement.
{"formula": "H3PO4", "space_group": "P2_1/c", "property": "a structure, formation energy and energy above competing phases from up to four learned potentials", "method": {"name": "a look by learned potentials, starting from the crystal as relaxed in r²SCAN+rVV10", "program": "UPET 0.3.1; MACE 0.3.16; ASE 3.30", "run_in": "the learned potential PET-MAD", "as_run": ["Learned potentials relaxed the crystal again, with its symmetry kept, so the structure and all values here come from their relaxations and not from DFT's. They give no moments and no gap. This is PET-MAD's structure."], "in_general": "Up to four learned potentials, and not DFT, relax the crystal, its elements and its likeliest competing phases: PET-MAD 1.6 and PET-OMATPES, which learned r²SCAN, and PET-OMat and MACE-MPA-0, which learned PBE. The first that suits it gives the values. None has dispersion or tells magnetic orders apart. For nine in ten dense, nonmagnetic crystals, volume was within 1% of r²SCAN's, and energy above competing phases within 25 meV per atom. ASE relaxes each structure, and our own scripts compare their energies. A gas is taken as a solid, with a fixed correction to r²SCAN's gas in the potentials that learned that functional.", "caveats": ["This crystal's bonds form no network in three dimensions. If its parts are held together only weakly, the volume can be far off, since the energy then changes little with the gaps between them and no potential has dispersion."]}, "notes": ["potential | learned from | space group | volume (Å³ per atom) | formation energy (eV per atom) | height above the lowest mixture (meV per atom) | height above the formula's lowest other listed structure (meV per atom)", "Fixed settings of the potentials' relaxations of a crystal and its competing phases, unless a run says otherwise: BFGS moves the atoms and the cell together, in steps of up to 0.15 Å, until the forces are under 0.003 eV/Å or ten energies in a row lie within 0.04 meV per atom. It stops after 300 steps, or fewer in a cell of over 20 atoms, and has then settled only if its energy moved by under 2 meV per atom in the last fifth of those steps."], "caution": "Some of these results are doubtful; see the notes after them.", "structure": {"cell": {"a": 5.626, "b": 4.752, "c": 11.34, "beta": 94.64}, "sites": [["H", "4e", 0.0297, 0.1471, 0.3235], ["H", "4e", 0.226, 0.0607, 0.962], ["H", "4e", 0.355, 0.0174, 0.6731], ["P", "4e", 0.2936, 0.6857, 0.8628], ["O", "4e", 0.1841, 0.113, 0.3747], ["O", "4e", 0.2098, 0.6799, 0.2467], ["O", "4e", 0.2231, 0.6442, 0.4722], ["O", "4e", 0.4321, 0.155, 0.6196]], "relaxed_in": "r²SCAN+rVV10", "starting_structure": "a calculated one from the Materials Project"}, "values": {"volume_in_a_learned_potential_at_its_own_relaxed_structure_in_Å³_per_atom": 10.03, "formation_energy_in_a_learned_potential_at_its_own_relaxed_structures_in_eV_per_atom": -1.606, "energy_above_competing_phases_in_a_learned_potential_at_its_own_relaxed_structures_in_meV_per_atom": -8}, "notes_on_the_results": {"notes": ["Learned potentials relaxed the crystal again, with its symmetry kept, so the structure and all values here come from their relaxations and not from DFT's. They give no moments and no gap. This is PET-MAD's structure.", "Relaxed H₃PO₄: space group P2_1/c, 32 atoms in the primitive cell, 10.03 Å³ per atom, 2.03 g/cm³", "{\"group\": \"P2_1/c\", \"cell\": {\"a\": 5.781, \"b\": 4.774, \"c\": 11.689, \"beta\": 95.72}, \"sites\": [[\"H\", \"4e\", 0.0203, 0.1305, 0.3217], [\"H\", \"4e\", 0.2234, 0.0705, 0.9512], [\"H\", \"4e\", 0.3672, 0.0158, 0.6712], [\"P\", \"4e\", 0.2911, 0.6921, 0.8587], [\"O\", \"4e\", 0.1749, 0.1003, 0.3698], [\"O\", \"4e\", 0.2179, 0.6732, 0.2445], [\"O\", \"4e\", 0.223, 0.6327, 0.4628], [\"O\", \"4e\", 0.4429, 0.1477, 0.6188]]}", "Neighbours: H1 and H3 have 1 O at 1.01 to 1.02 Å, and face 1 O at 1.52 to 1.56 Å (O–H···O 172 to 177°). H2 has 1 O at 0.98 Å, and faces 1 O at 1.84 Å (O–H···O 156°). P has 4 O (1 at 1.50, 1 at 1.55 and 2 at 1.56 Å). O1, O3 and O4 have 1 H at 0.98 to 1.02 Å and 1 P at 1.55 to 1.56 Å. O2 has 1 P at 1.50 Å.", "The strongest bonds, judged by their lengths, form separate H₃PO₄ groups, and the shortest contact between those is H–O at 1.52 Å. Between atoms other than H it is O–O at 2.54 Å.", "PET-MAD | r²SCAN | P2_1/c | 10.03 | −1.606 | −8 | −6", "PET-OMATPES | r²SCAN | P2_1/c | 9.64 | −1.607 | −7 | −7", "PET-OMat | PBE | P2_1/c | 10.90 | −1.534 | −12 | −5", "MACE-MPA-0 | PBE | P2_1/c | 11.35 | −1.487 | −14 | −2", "Each potential's energies are on its own scale. It relaxed the elements too, and the listed phases that were likeliest to compete: 4 compounds of other formulas and one other structure of this formula. In PET-MAD the energy above these competing phases is −8 meV per atom, which is the height above the mixture.", "In PET-MAD and PET-OMATPES, the lowest mixture is 79% (H₃PO₄)₂·H₂O (from the Materials Project, space group P2_1/c) and 21% HPO₃ (from our own calculations, space group Pbcm), by atoms. In PET-OMat, it is 79% (H₃PO₄)₂·H₂O (from the Materials Project, space group P2_1/c) and 21% HPO₃ (from our own calculations, space group P2_12_12_1), by atoms. In MACE-MPA-0, it is 79% (H₃PO₄)₂·H₂O (from the Materials Project, space group P2_1/c) and 21% H₄P₄O₁₂ (from our own calculations, space group I-4), by atoms. In each potential, the formula's lowest other listed structure is H₃PO₄ (from the Materials Project, space group P2_1/c).", "The two that learned r²SCAN differ by 4% in volume, so the structure above is doubtful, and the other's may be the nearer to r²SCAN's own. In PET-OMat and MACE-MPA-0, which learned PBE, the volume is at least 8% larger than in PET-MAD and PET-OMATPES, which learned r²SCAN, where about 2% is usual. This crystal's bonds form no network in three dimensions. If its parts are held together only weakly, the volume can be far off, since the energy then changes little with the gaps between them and no potential has dispersion.", "Relaxing the crystal took 40 steps in PET-MAD, 41 steps in PET-OMATPES (from PET-MAD's result), 62 steps in PET-OMat and 59 steps in MACE-MPA-0."], "on_the_method": {"caveats": ["The two that learned r²SCAN differ by 4% in volume, so the structure above is doubtful, and the other's may be the nearer to r²SCAN's own."]}}, "run_times": {"this_calculation": ["The learned potentials MACE-MPA-0, PET-MAD, PET-OMat and PET-OMATPES, relaxation in each, 12 runs: from 20 s (4 atoms) to 3.1 min (76 atoms) on 4 vCPUs, summing to 15 min."]}}